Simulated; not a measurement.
{"formula": "Tl3(SeO4)F", "space_group": "P-43m", "property": "effective masses", "method": {"name": "r²SCAN without spin–orbit coupling or phonons, as the bare bands' conductivity masses, averaged over each edge's carriers at 300 K", "program": "The DFT code and BoltzTraP2 26.3.1", "known_error": "In our tests against HSE06 with spin–orbit coupling, r²SCAN's mean masses were 8% off for the electrons of 12 semiconductors and 13% off for the holes of nine, which were mostly too light."}, "notes": ["The distance to the next band is the least at one k-point, among the states within 0.1 eV of the edge.", "Spin–orbit coupling on its heavy atoms can change the masses markedly.", "The remaining notes are on the crystal's structure and ground state.", "The gap in r²SCAN is typically 20 to 30% too narrow, by our tests.", "With spin–orbit coupling a gap in r²SCAN is usually too narrow, so it needn't be nearer the real one than the gap without."], "caution": "Some of these results are doubtful; see the notes after them.", "structure": {"cell": {"a": 5.688}, "sites": [["Tl", "3c", 0, 0.5, 0.5], ["Se", "1a", 0, 0, 0], ["O", "4e", 0.1677, 0.1677, 0.1677], ["F", "1b", 0.5, 0.5, 0.5]], "relaxed_in": "r²SCAN", "starting_structure": "a calculated one, made by putting other elements into a structure from the Materials Project or the Crystallography Open Database and relaxing it with the learned potential PET-OMat"}, "values": {"electron_mass_mₑ": 0.36, "electron_density_of_states_mass_mₑ": 0.35, "effective_density_of_conduction_states_at_300_K_per_cm3": 5.2e+18, "conduction_bottom_at": "R", "distance_to_the_next_conduction_band_eV": 1.45, "hole_mass_mₑ": 1.3, "hole_density_of_states_mass_mₑ": 4.8, "effective_density_of_valence_states_at_300_K_per_cm3": 2.7e+20, "valence_top_at": "X", "distance_to_the_next_valence_band_eV": 0.0}, "ground_state": {"method": "r²SCAN", "program": "dft", "energy_above_hull_meV_per_atom": 30, "magnetic_order": "none"}, "notes_on_the_results": {"notes": ["HSE06 puts the valence top at M, so the holes' masses may differ from these."]}, "run_times": {"this_property": ["r²SCAN single point with band energies, 3 runs (9 atoms, 54 k-points): from 7 s (bands at 20 k-points) to 19 s (bands at 102 k-points) on 4 vCPUs (Intel Xeon), summing to 33 s.", "r²SCAN single point with band energies, 3 runs (9 atoms, 54 k-points): from 8 s (bands at 155 k-points) to 10 s (bands at 320 k-points) on 16 vCPUs (Intel Xeon), summing to 27 s.", "BoltzTraP2, band interpolation and Boltzmann transport (9 atoms, 3 bands, 259 irreducible k-points): 6 s on 4 vCPUs (AMD EPYC).", "Together these used 9.8 vCPU-minutes."]}}